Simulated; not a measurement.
{"material": "AlN with Hf on 6.25% of the cation sites and compensating vacancies on 2.08% of the cation sites, stress-free", "wanted": "its permittivity, stiffness and piezoelectric constants", "series": ["Wurtzites with 3 Hf on cation sites and 1 cation vacancy, in a cell of 48 formula units, stress-free: the host changes", "AlN with 3 X on cation sites and 1 cation vacancy, in a cell of 48 formula units, stress-free: the element X changes", "AlN with 3n Hf on cation sites and n cation vacancies, in a cell of 48 formula units, stress-free: the number n changes"], "method": "Plane-wave PAW DFT in our DFT code, at 0 K, in a neutral periodic cell of 48 formula units, Al44Hf3N48, with a smooth cutoff centred at 570 eV (510 in HSE06). Structures were searched with the learned potential PET-MAD, and relaxed on the forces of r²SCAN+rVV10. The cations are in one fixed quasi-random arrangement. Vacancies and guest anions are on the lowest sites that a search of the stress-free phase found. The cell's a and c are relaxed, and it keeps its hexagonal shape. Values in r²SCAN, PBEsol, LDA and HSE06 are each relaxed again in that functional, on its own lattice. Gaps are between the last filled and the first empty level on four k-points that include Γ, after a search for lower electronic states. Optical permittivities and Born charges are by perturbation theory, on k-points that our DFT code refines. The ions' harmonic response, the stiffness and the Berry phases are by finite differences on the k-point (¼, ¼, ¼), and in HSE06 on those four points.", "definitions": "Permittivities are relative and at fixed strain, stiffnesses are at fixed field, and piezoelectric constants are the proper ones. All are those of one domain, with no part from moving walls, hopping defects or a change of phase. Axis 3 is c, from a cation to the anion that it bonds along c, and the tensors are averaged about it. d33f = e33/C33 and e31f = e31 − e33·C13/C33 are a clamped film's, kt² = e33²/(e33² + ε₀·ε33·C33), and the sound speed is the longitudinal one at open circuit. The effective polar frequency is that at which one vibration with all the Born charges' strength would give the ions' part of the permittivity. The shifts are means along axis 3, for a field or a strain along it, and linearity is tested only there. Coordinations are Hoppe's effective ones.", "known_errors": ["Mean errors of r²SCAN+rVV10 against measurements at room temperature, with marks that were set beforehand: undoped wurtzites' stiffness, 5% on 15 values (mark 10%); undoped wurtzites' piezoelectric constants, 17% on 6 values (mark 20%); undoped wurtzites' static permittivity, 8% on 5 values (mark 15%); AlScN's stiffness, 5% on 14 values (mark 10%) and 8% on 6 changes with doping (mark 50%); AlScN's piezoelectric constants e, 10% on 11 values (mark 20%) and 22% on 2 changes with doping (mark 50%); AlScN's piezoelectric constants d, 13% on 7 values (mark 30%); d33 in wurtzite alloys other than AlScN, 57% on 4 values (mark 30%), which misses; their gain in d33, 37% on 6 changes with doping (mark 50%); AlN alloys' coupling, 36% on 7 values (mark 30%) and 65% on 2 changes with doping (mark 50%), which misses; AlN alloys' sound speed, 6% on 5 values (mark 7%) and 20% on 3 changes with doping (mark 50%); AlN alloys' static permittivity, 19% on 8 values (mark 20%); wurtzites' optical permittivity, 12% on 11 values (mark 10%) and 37% on 5 changes with doping (mark 50%), which misses.", "For AlN and its alloys alone, the sizes were off by these amounts: static permittivity −35 to +15% (9 values); constants e −13 to +24% (14 values); constants d −22 to +28% (9 values); coupling −4 to +94% (7 values); stiffness −16 to +14% (19 values); optical permittivity −6 to −3% (3 values).", "Most alloys' measured values are films' or resonators', and laboratories differ by up to about half, so that error may not all be the method's. Strained films, GaN's piezoelectric constants and hosts other than AlN, GaN and ZnO weren't checked against measurements.", "Against denser k-meshes, in three alloys, the semilocal permittivities, stiffnesses and e33 moved by 0.2% at most, and the shears' e by under 2%.", "In 8 polar cells VASP, along our DFT code's patterns of shifts, differed on average by 12.6% in the ions' part of ε33, 1.2% in e33 and 0.3% in C33.", "In 12 nitride alloys, the standard deviation between two or three quasi-random arrangements was 0 to 8% in e33, 1 to 12% in d33f and 0 to 5% in ε33."], "phases": {"wurtzite": {"static_permittivity_33": {"r²SCAN+rVV10": 10.02, "r²SCAN": 10.02, "PBEsol": 10.75, "LDA": 10.49, "HSE06": 9.98}, "static_permittivity_11": {"r²SCAN+rVV10": 8.25, "r²SCAN": 8.27, "PBEsol": 8.79, "LDA": 8.6, "HSE06": 8.21}, "optical_permittivity_33": {"r²SCAN+rVV10": 4.6, "r²SCAN": 4.58, "PBEsol": 5.02, "LDA": 4.93, "HSE06": 4.48}, "optical_permittivity_11": {"r²SCAN+rVV10": 4.4, "r²SCAN": 4.38, "PBEsol": 4.78, "LDA": 4.69, "HSE06": 4.3}, "e33_C_per_m2": {"r²SCAN+rVV10": 1.71, "r²SCAN": 1.64, "PBEsol": 1.8, "LDA": 1.87, "HSE06": 1.73}, "e31_C_per_m2": {"r²SCAN+rVV10": -0.57, "r²SCAN": -0.55, "PBEsol": -0.6, "LDA": -0.63, "HSE06": -0.57}, "e15_C_per_m2": {"r²SCAN+rVV10": -0.32, "r²SCAN": -0.31, "PBEsol": -0.35, "LDA": -0.37, "HSE06": -0.32}, "d33_pm_per_V": {"r²SCAN+rVV10": 7.0, "r²SCAN": 6.7, "PBEsol": 8.4, "LDA": 8.4, "HSE06": 7.2}, "d31_pm_per_V": {"r²SCAN+rVV10": -2.6, "r²SCAN": -2.5, "PBEsol": -3.2, "LDA": -3.2, "HSE06": -2.7}, "d15_pm_per_V": {"r²SCAN+rVV10": -2.9, "r²SCAN": -2.7, "PBEsol": -3.4, "LDA": -3.5, "HSE06": -2.9}, "d33f_pm_per_V": {"r²SCAN+rVV10": 5.22, "r²SCAN": 5.01, "PBEsol": 6.04, "LDA": 6.03, "HSE06": 5.34}, "e31f_C_per_m2": {"r²SCAN+rVV10": -1.15, "r²SCAN": -1.09, "PBEsol": -1.26, "LDA": -1.32, "HSE06": -1.17}, "thickness_coupling_kt2_percent": {"r²SCAN+rVV10": 9.1, "r²SCAN": 8.5, "PBEsol": 10.2, "LDA": 10.8, "HSE06": 9.5}, "C33_GPa": {"r²SCAN+rVV10": 327, "r²SCAN": 328, "PBEsol": 298, "LDA": 311, "HSE06": 323}, "C11_GPa": {"r²SCAN+rVV10": 370, "r²SCAN": 369, "PBEsol": 343, "LDA": 359, "HSE06": 368}, "C12_GPa": {"r²SCAN+rVV10": 140, "r²SCAN": 137, "PBEsol": 135, "LDA": 143, "HSE06": 139}, "C13_GPa": {"r²SCAN+rVV10": 110, "r²SCAN": 108, "PBEsol": 109, "LDA": 115, "HSE06": 112}, "C44_GPa": {"r²SCAN+rVV10": 111, "r²SCAN": 112, "PBEsol": 101, "LDA": 105, "HSE06": 112}, "sound_speed_along_c_km_per_s": {"r²SCAN+rVV10": 9.62, "r²SCAN": 9.62, "PBEsol": 9.27, "LDA": 9.38, "HSE06": 9.58}, "gap_eV": {"r²SCAN+rVV10": 3.18, "r²SCAN": 3.18, "PBEsol": 2.54, "LDA": 2.69, "HSE06": 3.92}, "lattice_constants_A": {"r²SCAN+rVV10": [3.138, 4.995], "r²SCAN": [3.142, 5.003], "PBEsol": [3.147, 5.002], "LDA": [3.123, 4.962], "HSE06": [3.141, 4.992]}, "what_explains_them_in_r²SCAN+rVV10": {"c_over_a": 1.591, "mean_u": 0.3855, "least_and_most_buckling_of_a_column_A": [0.1, 0.64], "volume_per_cation_site_A3": 21.3, "density_g_per_cm3": 3.889, "by_element": {"Al": {"coordination": 4.0, "bond_A": 1.892, "bader_charge_e": 2.5, "born_charge_11_33_e": [2.56, 2.71], "shift_against_N_pm_per_MV_per_cm": 0.22, "shift_against_N_pm_per_percent_of_strain": 0.95}, "Hf": {"coordination": 4.2, "bond_A": 2.047, "bader_charge_e": 2.34, "born_charge_11_33_e": [3.49, 4.0], "shift_against_N_pm_per_MV_per_cm": 0.35, "shift_against_N_pm_per_percent_of_strain": 2.06}, "N": {"coordination": 3.9, "bond_A": 1.898, "bader_charge_e": -2.44, "born_charge_11_33_e": [-2.56, -2.73]}}, "largest_shear_stress_that_the_held_shape_leaves_GPa": 0.4, "vacancies'_and_guest_anions'_sites": [{"what": "cation vacancy", "bonded_sites": ["N", "N", "N", "N"], "nearest_dopant_A": 3.1}], "effective_polar_frequency_11_33_per_cm": [649, 581], "ions'_part_of_the_permittivity_33": {"linear": 5.42, "between fields of ±1 MV/cm": 5.42}, "with_the_ions_clamped": {"e33_C_per_m2": -0.45, "C33_GPa": 455}, "ions'_part_of_e33_C_per_m2": {"linear": 2.16, "between strains of ±0.5%": 2.16}}}}, "changes": {"from": "AlN, stress-free", "the wurtzite phase's static permittivity along c": {"r²SCAN+rVV10": 0.87, "r²SCAN": 0.85, "PBEsol": 0.96, "LDA": 0.96, "HSE06": 0.83, "methods_agree_on_the_sign": "yes"}, "the wurtzite phase's e33, in C/m²": {"r²SCAN+rVV10": 0.2, "r²SCAN": 0.18, "PBEsol": 0.21, "LDA": 0.23, "HSE06": 0.2, "methods_agree_on_the_sign": "yes"}, "the wurtzite phase's d33 with its plane clamped, in pm/V": {"r²SCAN+rVV10": 1.3, "r²SCAN": 1.2, "PBEsol": 1.56, "LDA": 1.6, "HSE06": 1.32, "methods_agree_on_the_sign": "yes"}, "the wurtzite phase's thickness coupling kt², in %": {"r²SCAN+rVV10": 2.3, "r²SCAN": 2.1, "PBEsol": 2.6, "LDA": 2.9, "HSE06": 2.4, "methods_agree_on_the_sign": "yes"}, "the wurtzite phase's C33, in GPa": {"r²SCAN+rVV10": -57, "r²SCAN": -56, "PBEsol": -56, "LDA": -60, "HSE06": -58, "methods_agree_on_the_sign": "yes"}}, "r²SCAN+rVV10_structure_of_the_wurtzite_phase": {"cell_A": [[9.415, 0.0, 0.0], [0.0, 10.872, 0.0], [0.0, 0.0, 9.989]], "fractional_positions": {"Al": "0.9995 0.0011 0.9999; 0.1658 0.2518 0.0011; 0.0023 0.1668 0.2513; 0.1650 0.4182 0.2501; 0.9954 0.9995 0.5034; 0.1640 0.2550 0.5019; 0.0020 0.1672 0.7511; 0.1624 0.4201 0.7510; 0.9996 0.5010 0.9993; 0.1651 0.7481 0.9989; 0.0038 0.6667 0.2515; 0.1624 0.9142 0.2451; 0.9981 0.5000 0.5011; 0.1613 0.7449 0.5040; 0.9933 0.6680 0.7485; 0.1610 0.9142 0.7548; 0.3328 0.9996 0.0013; 0.5015 0.2476 0.0046; 0.3306 0.1699 0.2470; 0.4977 0.4119 0.2541; 0.5037 0.2508 0.4982; 0.3303 0.1671 0.7564; 0.3318 0.5022 0.0041; 0.4974 0.7501 0.9936; 0.3279 0.6690 0.2515; 0.5005 0.9205 0.2457; 0.3284 0.5040 0.4951; 0.5035 0.7452 0.5076; 0.3291 0.6742 0.7480; 0.5036 0.9129 0.7534; 0.6685 0.9998 0.9992; 0.8351 0.2488 0.0001; 0.6689 0.1655 0.2505; 0.8382 0.4097 0.2515; 0.6726 0.9991 0.5015; 0.8349 0.2496 0.5023; 0.6706 0.1630 0.7505; 0.8375 0.4157 0.7499; 0.6711 0.4965 0.0014; 0.8359 0.7516 0.9926; 0.8380 0.9218 0.2510; 0.6729 0.5011 0.4997; 0.8328 0.7499 0.5079; 0.8341 0.9139 0.7487", "Hf": "0.3339 0.9967 0.4993; 0.5009 0.4212 0.7439; 0.6674 0.6677 0.2264", "N": "0.0022 0.0036 0.1902; 0.1659 0.2527 0.1913; 0.0022 0.1662 0.4425; 0.1643 0.4181 0.4397; 0.0022 0.0038 0.6927; 0.1685 0.2530 0.6930; 0.0020 0.1674 0.9416; 0.1678 0.4177 0.9422; 0.9989 0.5003 0.1903; 0.1657 0.7491 0.1891; 0.9982 0.6636 0.4402; 0.1548 0.9098 0.4370; 0.9999 0.4996 0.6911; 0.1616 0.7514 0.6929; 0.0004 0.6653 0.9403; 0.1661 0.9162 0.9452; 0.3304 0.0024 0.1967; 0.4999 0.2468 0.1944; 0.3323 0.1765 0.4383; 0.4986 0.4181 0.4465; 0.3295 0.0023 0.7030; 0.4991 0.2376 0.6886; 0.3333 0.1678 0.9462; 0.5000 0.4158 0.9507; 0.3343 0.5006 0.1946; 0.4818 0.7594 0.1876; 0.3313 0.6689 0.4394; 0.5133 0.9122 0.4349; 0.3188 0.5090 0.6842; 0.4781 0.7614 0.6861; 0.3315 0.6654 0.9401; 0.5003 0.9186 0.9439; 0.6685 0.0002 0.1898; 0.8360 0.2458 0.1910; 0.6681 0.1662 0.4414; 0.8366 0.4134 0.4396; 0.6671 0.9996 0.6913; 0.8363 0.2471 0.6926; 0.6671 0.1672 0.9419; 0.8357 0.4144 0.9414; 0.6680 0.4804 0.1937; 0.8516 0.7606 0.1885; 0.6681 0.6657 0.4396; 0.8341 0.9179 0.4398; 0.6790 0.4865 0.6819; 0.8480 0.7594 0.6879; 0.6669 0.6650 0.9938; 0.8341 0.9192 0.9404"}}, "run_times": ["one phase's search with PET-MAD, and its r²SCAN+rVV10 relaxations in our DFT code (95 atoms): 683 s on 4 vCPUs (AMD EPYC).", "one phase's search with PET-MAD, and its r²SCAN+rVV10 relaxations in our DFT code (95 atoms): 652 s on 8 vCPUs (AMD EPYC).", "r²SCAN+rVV10 relaxations and responses to fields and strains, for 1 phase, in our DFT code (95 atoms): 880 s on 8 vCPUs (AMD EPYC).", "the phases relaxed again in r²SCAN, in our DFT code, with steps from PET-MAD (95 atoms): 55 s on 4 vCPUs (AMD EPYC).", "r²SCAN relaxations and responses to fields and strains, for 1 phase, in our DFT code (95 atoms): 621 s on 8 vCPUs (AMD EPYC).", "the phases relaxed again in PBEsol, in our DFT code, with steps from PET-MAD (95 atoms): 52 s on 4 vCPUs (AMD EPYC).", "PBEsol relaxations and responses to fields and strains, for 1 phase, in our DFT code (95 atoms): 396 s on 8 vCPUs (AMD EPYC).", "the phases relaxed again in LDA, in our DFT code, with steps from PET-MAD (95 atoms): 38 s on 4 vCPUs (AMD EPYC).", "LDA relaxations and responses to fields and strains, for 1 phase, in our DFT code (95 atoms): 318 s on 8 vCPUs (AMD EPYC).", "HSE06 relaxations and responses to fields and strains, for 1 phase, in our DFT code (95 atoms): 127 s on one H200."]}